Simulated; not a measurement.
{"formula": "LaTiSbO6", "space_group": "P312", "property": "electronic permittivity and Born charges", "method": {"name": "HSE06 perturbation theory, with the ions held, on the structure from r²SCAN", "program": "dft", "known_error": "In our tests of HSE06 on 19 crystals without moments, the electronic permittivity was typically 2% from the measured one, and at worst 35% too low."}, "notes": ["The indices and the reflectance, at normal incidence, hold well below the gap and above the vibrations, and the polarisability is by Clausius and Mossotti's relation. A single permittivity is a mean over directions, and the single index and the reflectance follow from the mean electronic permittivity. The principal indices are listed lowest first, and the birefringence is their spread.", "Tensors have x along a and y in the plane of a and b, and a Born tensor is that of the atom at its site's listed position, with a row for each direction of the field.", "The structure's stability wasn't tested in HSE06.", "The values leave out spin–orbit coupling.", "The remaining notes are on the crystal's structure and ground state.", "In a wide-gap oxide of Ti, V, Nb, Ta, Mo or W, the gap in r²SCAN is typically 0 to 15% below the measured edge of absorption, by our tests."], "caution": "The crystal's structure or ground state is in some doubt; see the notes after the results.", "values": {"electronic_permittivity": 3.96, "refractive_index": 1.99, "principal_refractive_indices": [1.887, 2.038, 2.038], "birefringence": 0.151, "reflectance_below_the_gap": 0.11, "electronic_polarisability_Å3_per_formula_unit": 14.5, "electronic_permittivity_tensor": [[4.15, 0, 0], [0, 4.15, 0], [0, 0, 3.56]], "born_charges_e": [{"site": "La", "mean": 4.52, "tensor": [[4.17, 0, 0], [0, 4.17, 0], [0, 0, 5.22]]}, {"site": "Ti", "mean": 5.06, "tensor": [[5.7, 0, 0], [0, 5.7, 0], [0, 0, 3.79]]}, {"site": "Sb", "mean": 4.63, "tensor": [[5.36, 0, 0], [0, 5.36, 0], [0, 0, 3.18]]}, {"site": "O", "mean": -2.37, "tensor": [[-2.51, -0.46, 0.13], [-0.53, -2.56, -0.89], [0.21, -0.91, -2.03]]}]}, "structure": {"cell": {"a": 5.225, "c": 5.187}, "sites": [["La", "1a", 0, 0, 0], ["Ti", "1d", "1/3", "2/3", 0.5], ["Sb", "1f", "2/3", "1/3", 0.5], ["O", "6l", 0.0019, 0.3754, 0.289]], "relaxed_in": "r²SCAN", "starting_structure": "a calculated one from the Materials Project"}, "ground_state": {"method": "r²SCAN", "program": "dft", "energy_above_hull_meV_per_atom": 8, "magnetic_order": "none"}, "notes_on_the_results": {"notes": ["The remaining notes are on the crystal's structure and ground state.", "The crystal lies 8 meV per atom above another structure of this formula, one built by analogy with a form of LaTiTaO₆, in space group Pna2_1."]}, "run_times": {"this_property": ["HSE06 single point (9 atoms, 3×3×3 k-mesh): 8 s on 16 vCPUs (AMD EPYC).", "HSE06 DFPT permittivity and Born charges with their ground state (9 atoms, 3×3×3 k-mesh, further k-points of its own for the field's response): 29 s on 16 vCPUs (Intel Xeon).", "Together these used 9.9 vCPU-minutes."]}}